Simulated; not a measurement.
{"material": "amorphous Al₆₂Zr₂₄Hf₁₄ oxide", "family": "amorphous high-κ oxides", "design": {"base": "Al", "second": "Zr", "second_percent": 24, "third": "Hf", "third_percent": 14, "fourth": null, "fourth_percent": 0, "nitrogen": 0}, "nominal_atomic_percent": {"Al": 23.05, "Hf": 5.2, "O": 62.83, "Zr": 8.92}, "method": "One cell of this glass, which learned potentials quenched from the melt and DFT then relaxed. One cell's values scatter about the glass's. Springs kept the hot anions from pairing. So fast a quench leaves more disorder than a real glass has, and the composition may really crystallise or unmix. VASP then calculated the cells in r²SCAN+rVV10 at one k-point, without spin. A cell counts as relaxed if no force is over 0.15 eV/Å. A learned potential proposes how the ions follow a strain or a field, and directions in which it slides are pinned. That can leave one cell's modulus a fifth too high. The moduli are Voigt's averages, an upper bound. Neighbours are counted within 1.32 times the cation's usual distance to its three nearest anions, and their means are over the cations. The mean bond length averages each kind of bond's median. The formation energy is from the elements' crystals and molecules, whose runs had their own cutoff and k-meshes, with no correction. The electrons' responses are plain r²SCAN's. The spectrum is of independent electrons on a finer mesh, with the empty bands raised by HSE06's shift. Tauc's line is fitted where α is 30,000 to 200,000 per cm, and no gap is given where it ends well below the cells' lowest transitions. The index is at 633 nm, from ε∞ in a finite field, with that spectrum's dispersion.", "check_against_measurements": {"summary": "Against measurements on dense films and bulk glasses of oxides and oxynitrides, this method's mean error, and its root-mean-square error in a change, were: density 1% low and 5% (45 cases); Young's modulus 18% low and 21% (29 cases); index 1% high and 3% (34 cases); dielectric constant κ 3% low and 37% (76 cases); Tauc gap 13% low and 23% (31 cases, and 1 with no value). Over amorphous materials of all sorts, they were 1% high and 2% for 50 bond lengths, and 1% high and 13% for 53 coordination numbers. No formation energy or thermal conductivity was compared.", "properties": {"density": {"bar": "met", "least_change_taken_as_resolved": "12%"}, "Young's modulus": {"bar": "missed, with an error in a change of 21% (23% among films), against a bar of 11% and 64% for predicting no change", "least_change_taken_as_resolved": "26%"}, "refractive index": {"bar": "missed, with an error in a change of 4.1% among films, against a bar of 3.5% and 19% for predicting no change", "least_change_taken_as_resolved": "7%"}, "dielectric constant κ": {"bar": "missed, with an error in a change of 37% (45% among films), against a bar of 15% and 90% for predicting no change", "least_change_taken_as_resolved": "57%"}, "Tauc gap": {"bar": "missed, with an error in a change of 23%, against a bar of 9% and 39% for predicting no change", "least_change_taken_as_resolved": "26%"}, "mean bond length": {"bar": "missed, with an error in a change of 2.7% among films, against a bar of 2% and 22% for predicting no change", "least_change_taken_as_resolved": "4%"}, "mean coordination number": {"bar": "missed, with an error in a change of 13% (15% among films), against a bar of 10% and 69% for predicting no change", "least_change_taken_as_resolved": "17%"}}}, "atoms_in_the_cell": {"Al": 24, "Hf": 5, "O": 64, "Zr": 9}, "density_g_per_cm3": 4.927, "youngs_modulus_gpa": 119.006, "mean_coordination": 5.316, "mean_bond_length_angstrom": 1.955, "formation_energy_ev_per_atom": -3.379, "bulk_modulus_gpa": 130.411, "shear_modulus_gpa": 44.145, "failures": [], "structure_from_the_learned_potential": {"cubic_cell_side_angstrom": 10.457, "positions_angstrom": {"Al": [[2.387, 1.95, 4.62], [1.47, 4.428, 0.03], [3.868, 8.723, 5.397], [1.559, 1.644, 1.877], [9.321, 8.65, 3.103], [1.769, 7.703, 1.769], [0.892, 4.771, 3.309], [7.739, 0.796, 2.274], [9.721, 2.289, 3.913], [8.437, 9.193, 5.714], [2.744, 9.998, 7.53], [7.631, 1.664, 9.56], [8.59, 9.327, 0.088], [1.748, 7.375, 9.067], [2.65, 6.426, 4.551], [9.706, 6.897, 7.048], [1.171, 9.51, 4.089], [0.313, 2.183, 6.841], [3.974, 5.424, 9.842], [4.353, 1.471, 10.084], [9.026, 4.286, 8.395], [9.243, 10.103, 8.052], [6.456, 5.225, 1.505], [5.816, 3.65, 8.56]], "Hf": [[6.159, 10.072, 7.622], [6.678, 6.852, 7.768], [3.705, 2.203, 7.261], [3.888, 3.642, 2.335], [4.839, 8.202, 0.201]], "O": [[5.454, 5.438, 8.572], [4.174, 2.036, 3.881], [7.745, 10.304, 9.223], [7.765, 1.856, 0.873], [3.061, 4.725, 0.848], [6.055, 0.759, 2.722], [10.031, 9.767, 9.683], [0.609, 8.746, 2.59], [0.956, 7.129, 0.245], [8.587, 9.773, 1.798], [2.196, 8.348, 4.98], [6.608, 3.702, 4.587], [7.993, 0.203, 6.723], [3.544, 1.82, 1.302], [0.518, 1.999, 5.104], [9.586, 4.063, 3.77], [4.276, 3.216, 9.357], [1.746, 9.065, 8.538], [3.855, 4.979, 3.82], [6.612, 5.918, 5.938], [6.749, 8.479, 6.46], [5.892, 1.47, 8.955], [3.327, 8.532, 1.716], [3.433, 7.181, 9.627], [4.713, 9.61, 4.161], [9.925, 3.752, 7.0], [1.173, 2.65, 0.292], [9.185, 6.555, 5.439], [7.537, 3.421, 8.874], [0.37, 4.701, 1.563], [8.113, 4.791, 1.02], [1.853, 6.36, 2.919], [5.365, 0.993, 6.327], [8.479, 5.972, 8.03], [1.624, 0.195, 0.837], [1.707, 2.766, 7.8], [5.351, 6.19, 0.539], [8.148, 1.488, 3.888], [4.436, 7.163, 4.744], [6.646, 6.067, 3.088], [4.203, 9.162, 7.046], [2.979, 3.324, 5.764], [9.254, 8.549, 7.218], [2.315, 5.077, 9.008], [2.106, 0.497, 3.44], [9.954, 9.524, 4.665], [9.178, 6.873, 2.685], [10.118, 4.64, 9.751], [0.135, 0.623, 7.533], [4.747, 10.302, 0.307], [5.937, 8.606, 1.848], [8.33, 7.635, 10.389], [7.769, 8.742, 4.115], [0.798, 6.572, 7.711], [5.951, 8.378, 8.932], [9.484, 1.973, 9.513], [5.297, 3.449, 6.901], [1.872, 3.108, 3.112], [2.667, 0.723, 6.158], [1.26, 5.292, 5.016], [3.307, 5.846, 6.428], [10.196, 1.819, 2.268], [5.695, 3.702, 1.705], [3.171, 0.82, 8.783]], "Zr": [[6.01, 7.974, 3.638], [1.696, 4.759, 6.991], [6.08, 1.771, 4.568], [4.141, 0.001, 2.316], [0.981, 0.782, 9.592], [8.104, 5.365, 4.371], [9.49, 6.316, 0.79], [4.89, 4.914, 5.516], [9.485, 3.119, 0.788]]}}, "structure_relaxed_by_dft": {"cubic_cell_side_angstrom": 10.449, "positions_angstrom": {"Al": [[2.395, 1.948, 4.617], [1.471, 4.422, 0.028], [3.867, 8.72, 5.403], [1.565, 1.635, 1.873], [9.318, 8.636, 3.106], [1.771, 7.702, 1.77], [0.896, 4.77, 3.304], [7.741, 0.787, 2.281], [9.722, 2.287, 3.917], [8.422, 9.195, 5.707], [2.721, 9.985, 7.52], [7.619, 1.667, 9.558], [8.577, 9.316, 0.086], [1.745, 7.354, 9.057], [2.647, 6.421, 4.551], [9.692, 6.896, 7.041], [1.17, 9.514, 4.095], [0.309, 2.171, 6.839], [3.972, 5.42, 9.83], [4.335, 1.473, 10.075], [9.016, 4.279, 8.39], [9.235, 10.101, 8.05], [6.45, 5.213, 1.505], [5.81, 3.649, 8.553]], "Hf": [[6.15, 10.07, 7.619], [6.678, 6.857, 7.754], [3.716, 2.192, 7.248], [3.885, 3.632, 2.338], [4.835, 8.2, 0.196]], "O": [[5.452, 5.441, 8.548], [4.174, 2.035, 3.879], [7.728, 10.299, 9.222], [7.77, 1.848, 0.882], [3.062, 4.719, 0.847], [6.059, 0.761, 2.726], [10.016, 9.763, 9.678], [0.614, 8.737, 2.602], [0.956, 7.124, 0.25], [8.587, 9.757, 1.798], [2.194, 8.346, 4.982], [6.621, 3.709, 4.582], [7.986, 0.215, 6.724], [3.533, 1.815, 1.298], [0.531, 1.999, 5.102], [9.585, 4.056, 3.762], [4.259, 3.22, 9.339], [1.742, 9.046, 8.538], [3.855, 4.972, 3.821], [6.611, 5.936, 5.922], [6.73, 8.491, 6.438], [5.883, 1.486, 8.951], [3.326, 8.53, 1.713], [3.431, 7.176, 9.619], [4.709, 9.601, 4.162], [9.907, 3.736, 6.993], [1.172, 2.643, 0.295], [9.19, 6.552, 5.43], [7.528, 3.425, 8.877], [0.372, 4.697, 1.563], [8.11, 4.777, 1.035], [1.859, 6.357, 2.915], [5.353, 0.993, 6.322], [8.473, 5.959, 8.018], [1.622, 0.183, 0.831], [1.698, 2.765, 7.794], [5.354, 6.183, 0.532], [8.152, 1.48, 3.895], [4.431, 7.157, 4.748], [6.628, 6.063, 3.078], [4.194, 9.157, 7.056], [2.981, 3.315, 5.763], [9.212, 8.538, 7.227], [2.303, 5.082, 9.002], [2.106, 0.5, 3.429], [9.946, 9.519, 4.672], [9.17, 6.863, 2.681], [10.11, 4.631, 9.746], [0.152, 0.603, 7.521], [4.742, 10.298, 0.294], [5.923, 8.62, 1.851], [8.319, 7.623, 10.369], [7.764, 8.739, 4.105], [0.788, 6.568, 7.706], [5.944, 8.378, 8.918], [9.471, 1.978, 9.491], [5.3, 3.445, 6.892], [1.877, 3.107, 3.109], [2.662, 0.714, 6.145], [1.261, 5.281, 5.012], [3.297, 5.846, 6.43], [10.197, 1.814, 2.273], [5.694, 3.686, 1.696], [3.16, 0.82, 8.771]], "Zr": [[6.003, 7.967, 3.64], [1.686, 4.748, 6.983], [6.094, 1.782, 4.57], [4.155, 10.444, 2.314], [0.982, 0.782, 9.583], [8.103, 5.366, 4.353], [9.484, 6.304, 0.781], [4.888, 4.929, 5.523], [9.481, 3.11, 0.796]]}}, "run_times": ["melt and quench on the learned potential PET-MAD-S 1.6 (with VASP's single points, to correct its pressure), 6 runs (97 to 102 atoms): 9,178 to 10,288 s each on 4 vCPUs (AMD EPYC).", "r²SCAN+rVV10 relaxation in VASP, 6 runs (97 to 102 atoms): 210 to 543 s each on 16 vCPUs (AMD EPYC, Intel Xeon).", "r²SCAN response to a field in VASP, 4 runs (97 to 102 atoms): 740 to 2,430 s each on 16 vCPUs (AMD EPYC, Intel Xeon).", "r²SCAN+rVV10 force constants in VASP, 4 runs (97 to 102 atoms): 449 to 841 s each on 16 vCPUs (AMD EPYC, Intel Xeon).", "r²SCAN+rVV10 elastic constants in VASP, 6 runs (97 to 102 atoms): 661 to 1,125 s each on 16 vCPUs (AMD EPYC, Intel Xeon).", "HSE06 levels in VASP, 4 runs (97 to 102 atoms): 191 to 269 s each on 16 vCPUs (AMD EPYC).", "r²SCAN optical spectrum in VASP, 4 runs (97 to 102 atoms): 699 to 890 s each on 16 vCPUs (AMD EPYC)."]}